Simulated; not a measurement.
{"formula": "RbPtNpS3", "space_group": "Cmcm", "property": "plasma frequency and Fermi velocity", "method": {"name": "r²SCAN+rVV10", "program": "The DFT code and BoltzTraP2 26.3.1", "known_error": "In our tests on 28 metals, its plasma frequencies missed the measured ones by 13% in the median and were mostly too high, most of all in the magnets Fe and FeSn, at 1.7 and 2.6 times the measured."}, "notes": ["BoltzTraP2 interpolated the bands from 3100 irreducible k-points. The sums over the Fermi surface are at 300 K, without spin–orbit coupling. The plasma frequency is Drude's, unscreened. All electrons are taken to have one mean free path λ, which isn't calculated. Correlations that make electrons heavier are left out.", "In reality an actinide's 5f bands are much changed by spin–orbit coupling and by correlation, which are left out, so these figures are only a rough guide wherever those bands reach the Fermi level.", "These are the figures of the magnetic order that is given, and can change much with that order.", "The remaining notes are on the crystal's structure and ground state.", "A partly filled 5f shell has several states in r²SCAN, and a calculation can end in one that is up to 0.1 eV per atom above the lowest, with another gap and another ranking of the magnetic orders.", "The ground state's moments on neptunium are the spins alone, without the orbital moments that spin–orbit coupling brings. The real moments on neptunium, and their order, may be quite different, or they may vanish.", "r²SCAN puts the filled 5f levels of neptunium too high and the empty ones too low, which can close a gap.", "r²SCAN+rVV10 can give a metal moments that are too large, or that the real one lacks, and can choose the wrong order."], "caution": "Some of these results are doubtful; see the notes after them.", "values": {"plasma_frequency_eV": 1.45, "rms_fermi_velocity_1e5_m_per_s": 2.74, "resistivity_times_mean_free_path_1e-16_ohm_m2": 68.3, "lowest_plasma_frequency_eV": 0.04, "highest_plasma_frequency_eV": 2.37, "resistivity_times_mean_free_path_along_best_axis_1e-16_ohm_m2": 25.9, "resistivity_times_mean_free_path_along_worst_axis_1e-16_ohm_m2": null}, "structure": {"cell": {"a": 3.817, "b": 14.779, "c": 10.291}, "sites": [["Rb", "4c", 0, 0.2565, 0.25], ["Pt", "4c", 0, 0.5334, 0.25], ["Np", "4a", 0, 0, 0], ["S", "4c", 0, 0.9396, 0.25], ["S", "8f", 0, 0.3739, 0.5535]], "relaxed_in": "r²SCAN+rVV10", "starting_structure": "a calculated one from the Alexandria database"}, "ground_state": {"method": "r²SCAN+rVV10", "program": "dft", "energy_above_hull_meV_per_atom": 92, "magnetic_order": "antiferromagnetic", "kind_of_order_is_decided_in_this_method": false}, "notes_on_the_results": {"notes": ["The plasma frequency is 2.37 eV along a, 0.81 along c and 0.04 along b, with a root mean square of 1.45. On their own k-mesh, these sums have 0.26 states per eV and atom at the Fermi level.", "The resistivity times λ is 25.9 × 10⁻¹⁶ Ω m² along a, 188 along c and 72000 along b, with a harmonic mean of 68.3. A product of over 999 isn't given as a value, since it is only rough, and the k-mesh's noise can make it far too low.", "A plasma frequency under 0.2 eV may be mostly the k-mesh's noise.", "In this method it has few carriers, whose number rests on a slight overlap of the bands, so these figures are only rough.", "The remaining notes are on the crystal's structure and ground state.", "The magnetic order is undecided, since the lowest states are too close to rank with confidence.", "Spin–orbit coupling takes the ground state's density of states at the Fermi level from 0.28 to 0.39 per eV per atom."]}, "run_times": {"this_property": ["r²SCAN+rVV10 single point with band energies, 22 runs (24 atoms, 160 k-points, spin-polarised): from 4.2 min (bands at 84 k-points) to 13 min (bands at 320 k-points) on 16 vCPUs, summing to 3.0 h.", "BoltzTraP2, band interpolation and Boltzmann transport, 6 runs (24 atoms, 20 bands): from 3 s (189 irreducible k-points) to 59 s (3,100 irreducible k-points) on 4 vCPUs (AMD EPYC), summing to 87 s.", "Together these used 48 vCPU-hours."]}}